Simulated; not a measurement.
{"formula": "Y2PtAu3", "space_group": "Pmm2", "property": "optical response and colour of a metal", "method": {"name": "r²SCAN", "program": "dft", "known_error": "In our tests on 21 metals, its reflectance near 633 nm missed the measured one by 4 percentage points in the median, but by 19 to 28 in copper, TiN and AuAl₂, and in an earlier test by 38 in VN."}, "notes": ["The spectrum is that of independent particles, without local fields or spin–orbit coupling. The free electrons' damping isn't calculated, but taken as 0.1 eV. The transitions between bands are smeared by 0.1 eV, and their lifetimes, which would smooth peaks and dips, are left out.", "A reflectance is a flat surface's at normal incidence, and the colour is that of its mirror reflection in daylight. They and ε are means over polarisations. The film is free-standing and has that mean ε, and the sunlight is AM1.5G. The sphere is far smaller than the wavelength, and a value for a range is a mean over photon energy. The dip is the lowest clear local minimum from 390 to 750 nm, and its place is only rough.", "r²SCAN puts the filled d bands of Au too high, so any transitions from them begin too low, in a true metal by some tenths of an eV.", "The lowest plasmon is taken as the first energy at which ε₁ rises through zero with an ε₂ under 2, or under 5 if that zero is sharp. The strongest peak of energy loss can lie far higher. Over 8 eV ε₁ often grazes zero, so the plasmon can be many eV wide, and another zero could have counted. Its energy hasn't been tested against measurement."], "values": {"unscreened_plasma_energy_of_free_electrons_eV": 4.98, "least_unscreened_plasma_energy_over_polarisations_eV": 4.0, "polarisation_of_plasmon_and_onset": "along b", "lowest_plasmon_eV": 11.3, "interband_onset_eV": null, "reflectance_percent": {"450 nm": 37, "550 nm": 40, "633 nm": 58, "650 nm": 60}, "permittivity_at_633_nm": {"ε1": -5.2, "ε2": 9.5}, "dip_in_reflectance": {"wavelength_nm": 520, "reflectance_percent": 35}, "interband_ε2": {"0.5 eV": 56, "0.75 eV": 38, "1 eV": 28, "1.25 eV": 20, "1.5 eV": 14, "2 eV": 8.8, "3 eV": 10, "5 eV": 7.2}, "plasmonic_quality_−ε1/ε2_at_633_nm": 0.55, "colour_CIELAB": {"L*": 72, "a*": 13, "b*": 7, "C*": 15}, "sunlight_absorbed_by_an_opaque_piece_percent": 40, "daylight_through_a_10_nm_film_percent": 46, "width_of_hyperbolic_range_eV": 0.0, "absorption_of_a_small_sphere_in_water_um2_per_um3": {"400 to 700 nm": 23, "700 to 1350 nm": 5.9}, "mean_interband_ε2_from_800_to_2500_nm": 29}, "structure": {"cell": {"a": 3.451, "b": 4.775, "c": 7.809}, "sites": [["Y", "1a", 0, 0, 0], ["Y", "1b", 0, 0.5, 0.4616], ["Pt", "1c", 0.5, 0, 0.3051], ["Au", "1c", 0.5, 0, 0.6489], ["Au", "1d", 0.5, 0.5, 0.1434], ["Au", "1d", 0.5, 0.5, 0.7997]], "relaxed_in": "r²SCAN", "starting_structure": "a calculated one from the Alexandria database"}, "ground_state": {"method": "r²SCAN", "program": "dft", "energy_above_hull_meV_per_atom": 120, "magnetic_order": "none"}, "notes_on_the_results": {"notes": ["The free electrons' plasma energy is 4.98 eV (4.0 along a, 5.6 along b and 5.2 along c). The plasmon is given for light polarised along b, where the crystal conducts best. That polarisation's ε₁ first rises through zero at 2.31 eV, but with an ε₂ of 5.2 that is too damped to count as a plasmon. The lowest zero that is sharp, or has little loss, is the plasmon at 11.30 eV.", "Up to 8 eV, the mean ε₂ of the transitions between bands has a local peak of 12 at 3.3 eV. For light polarised along b, the ε₂ of the transitions between bands is already over 1 at 0.3 eV, the lowest energy that is looked at, so no onset is given. A clear window, in which it stays under 1 just above the plasmon, is looked for only where the plasmon lies under 5 eV.", "At 633 nm, depending on the polarisation, it reflects 54% along a, 59% along b and 61% along c, a contrast of 7 points.", "Between 0.5 and 5 eV, a small sphere of it in water absorbs with its most prominent peak at 2.17 eV, where its cross-section for each volume is 32 μm² per μm³ and ε is −2.5 + 5.5i for the polarisation that absorbs most. By 5 eV that cross-section has risen further, to 59. The sphere's plasmon needs ε₁ near −3.5 and a small ε₂.", "From 4.54 eV to 5.46 eV, ε₁ is negative for one polarisation and positive for another, and that is the widest of several such stretches. But to count as hyperbolic it has to be larger in size than ε₂ in both, and no such range is 0.05 eV wide. Within that stretch it comes nearest at 4.88 eV, where ε is 0.55 + 5.5i along a, 2.1 + 7.6i along b and −2.6 + 7.3i along c."]}, "run_times": {"this_property": ["r²SCAN single point with independent-particle optics (6 atoms, 432 k-points, 216-point k-mesh for the optics, 103 bands, k·p interpolation between the k-points): 93 s on 4 vCPUs (Intel Xeon)."]}}